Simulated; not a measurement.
{"formula": "Sc2Fe3Si5", "space_group": "P4/mnc", "property": "surface energy and work function", "of": {"face": "(1 0 0)", "terminations": ["Sc, with Si at 0.43 Å beneath it as cut", "Fe, with Fe at 0.21 Å and 3 Si at 0.56 Å beneath it as cut"]}, "method": {"name": "r²SCAN on a slab", "program": "dft"}, "notes": ["The cut breaks 18.9 Fe–Si (2.27 to 2.53 Å), 15.1 Sc–Si (2.64 to 2.94 Å), 7.6 Sc–Fe (2.96 to 3.04 Å), 3.8 Fe–Fe (2.70 Å), 3.8 Sc–Sc (3.52 Å) and 3.8 Si–Si (2.44 Å) bonds per nm², for the two new faces together.", "The slab's two sides differ, so its energy and stress are their means, and any pair of numbers is in the order of the terminations.", "The slab is bare and stoichiometric. A learned potential (PET-OMat) chose its cut and starting positions, from which r²SCAN relaxed it, with its middle held."], "caution": "Some of these results are doubtful; see the notes after them.", "values": {"mean_surface_energy_J_per_m2": null, "work_function_eV": null}, "structure": {"cell": {"a": 10.092, "c": 5.244}, "sites": [["Sc", "8h", 0.069, 0.2367, 0], ["Fe", "4d", 0, 0.5, 0.25], ["Fe", "8h", 0.3564, 0.623, 0], ["Si", "4e", 0, 0, 0.2492], ["Si", "8g", 0.1775, 0.6775, 0.25], ["Si", "8h", 0.1812, 0.4732, 0]], "relaxed_in": "r²SCAN", "starting_structure": "a calculated one from the Materials Project", "slab": {"atoms": 80, "thickness_A": 20.2, "surface_cell": {"a": 5.24, "b": 10.09, "gamma": 90.0}}}, "ground_state": {"method": "r²SCAN", "program": "dft", "energy_above_hull_meV_per_atom": 0, "magnetic_order": "antiferromagnetic", "kind_of_order_is_decided_in_this_method": false}, "notes_on_the_results": {"notes": ["The slab, or the cell that it's set against, may not have kept the crystal's state of spins and orbitals. So its figures are unreliable, and none is given as a value.", "The remaining notes are on the crystal's structure and ground state.", "The magnetic order is undecided, since the lowest states are too close to rank with confidence. DFT often gives a metal weak moments that the real one lacks, so this one's may not be real."], "on_the_method": {"known_error": "None applies, since it gives no value."}}, "run_times": {"this_property": ["The learned potential PET-OMat, first guess at the structure, which DFT may not use (40 atoms): 10 s on 4 vCPUs (AMD EPYC).", "The learned potential PET-OMat, screening and relaxations of candidate slabs, 4 runs: from 49 s (at most 96 atoms, 1 face) to 2.2 min (at most 155 atoms, 5 faces) on 16 vCPUs (Intel Xeon), summing to 5.0 min.", "r²SCAN relaxation in a fixed cell, 5 runs (spin-polarised, cell with vacuum): from 8.3 min (80 atoms, 21 k-points, 7 steps) to 24 min (80 atoms, 28 k-points, 8 steps) on 16 vCPUs (Intel Xeon), summing to 85 min.", "r²SCAN single point, 8 runs (spin-polarised): from 2.6 min (40 atoms, 420 k-points) to 34 min (80 atoms, 66 k-points, cell with vacuum) on 16 vCPUs, summing to 72 min.", "Together these used 43 vCPU-hours.", "These runs were for 5 cuts of its faces together."]}}